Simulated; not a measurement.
{"formula": "SrGa2Sb2", "space_group": "R-3m", "property": "surface energy and work function", "of": {"face": "(1 0 -1 1)", "termination": "Ga, with Sb at 0.76 Å beneath it as cut"}, "method": {"name": "r²SCAN+rVV10 on a slab", "program": "dft", "known_error": "In our r²SCAN tests, work functions were 0.2 eV too low on average and up to 0.7 (37 faces of 16 crystals), and five elements' mean surface energies within 21% of measurement; compounds' are untested."}, "notes": ["The surface stress is rough: in our test on one face of a metal, it went from 0.8 to 1.9 N/m with the mesh and the thickness.", "The cut breaks 10.3 Ga–Sb (2.71 Å), 5.1 Sr–Sb (3.34 Å) and 2.6 Ga–Ga (2.43 Å) bonds per nm², for the two new faces together.", "The slab is bare and stoichiometric. A learned potential (PET-OMat) chose its cut and starting positions, from which r²SCAN+rVV10 relaxed it. A reconstruction may have been missed, and no other thickness was tried.", "The values leave out spin–orbit coupling."], "caution": "Some of these results are doubtful; see the notes after them.", "values": {"surface_energy_J_per_m2": 0.74, "work_function_eV": 3.61, "tensile_surface_stress_averaged_over_directions_N_per_m": 1.2, "outer_atoms_move_out_from_slab_middle_A": {"Ga": -0.56}}, "structure": {"cell": {"a": 4.351, "c": 26.609}, "sites": [["Sr", "3a", 0, 0, 0], ["Ga", "6c", 0, 0, 0.4544], ["Sb", "6c", 0, 0, 0.2505]], "relaxed_in": "r²SCAN+rVV10", "starting_structure": "a calculated one, made by putting other elements into a structure from the Materials Project or the Crystallography Open Database and relaxing it with the learned potential PET-OMat", "slab": {"atoms": 20, "thickness_A": 14.9, "surface_cell": {"a": 4.35, "b": 9.22, "gamma": 103.6}}}, "ground_state": {"method": "r²SCAN+rVV10", "program": "dft", "energy_above_hull_meV_per_atom": 12, "magnetic_order": "none"}, "notes_on_the_results": {"notes": ["Relaxing moves Ga atoms by up to 1.8 Å, so the values are of a face that has rearranged, and may no longer end as it was cut.", "The remaining notes are on the crystal's structure and ground state.", "The crystal lies 12 meV per atom above another structure of this formula, one built by analogy with a form of SrGa₂As₂, in space group P2/m.", "The ground state's bands, in r²SCAN+rVV10, touch or overlap only slightly, and that functional can close a real gap."]}, "run_times": {"this_property": ["The learned potential PET-OMat, first guess at the structure, which DFT may not use (5 atoms): 9 s on 4 vCPUs (AMD EPYC).", "The learned potential PET-OMat, screening and relaxations of candidate slabs, 3 runs (at most 112 atoms): from 24 s (1 face) to 2.5 min (12 faces) on 16 vCPUs (AMD EPYC), summing to 3.7 min.", "r²SCAN+rVV10 relaxation in a fixed cell, 3 runs (cell with vacuum): from 52 s (20 atoms, 45 k-points, 6 steps) to 89 s (25 atoms, 36 k-points, 10 steps) on 16 vCPUs, summing to 3.8 min.", "r²SCAN+rVV10 single point, 5 runs: from 19 s (20 atoms, 104 k-points, cell with vacuum) to 57 s (25 atoms, 78 k-points, cell with vacuum) on 16 vCPUs, summing to 3.1 min.", "r²SCAN+rVV10 single point (5 atoms, 1,404 k-points): 96 s on 4 vCPUs (Intel Xeon).", "r²SCAN+rVV10 single point with band energies, 2 runs (cell with vacuum): 65 s (20 atoms, 104 k-points, bands at 26 k-points) and 85 s (25 atoms, 78 k-points, bands at 21 k-points) on 16 vCPUs (Intel Xeon).", "Together these used 3.6 vCPU-hours.", "These runs were for 3 cuts of its faces together."]}}